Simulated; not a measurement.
{"formula": "AuSbTe", "space_group": "P2_1/c", "property": "electric field gradients and quadrupole couplings", "method": {"name": "r²SCAN+rVV10", "program": "dft", "known_error": "These runs use's own PAW data, which differ from the ground state's."}, "notes": ["The gradients are for atoms at rest. Vzz is the tensor's principal value of largest size. A coupling is the size of eQVzz/h, for the isotope's tabulated quadrupole moment Q (Stone, IAEA, INDC(NDS)-0833, 2021).", "Spin–orbit coupling is left out, which can move the gradients at and beside Au, Sb and Te. In our tests it moved some heavy elements' by next to nothing, and Bi's in Bi₂Se₃ by over half."], "caution": "Some of these results are doubtful; see the notes after them.", "values": {"sites": {"Au": {"Vzz_1e21_V_per_m2": 29.0, "asymmetry": 0.44, "Vzz_axis": "at 87° to its shortest bond (to Sb)", "isotope": "197Au", "quadrupole_coupling_size_MHz": 383, "highest_NQR_line_MHz": 198}, "Sb": {"Vzz_1e21_V_per_m2": 20.7, "asymmetry": 0.23, "isotope": "121Sb", "quadrupole_coupling_size_MHz": 272, "highest_NQR_line_MHz": 80.8}, "Te": {"Vzz_1e21_V_per_m2": 26.2, "asymmetry": 0.61}}}, "structure": {"cell": {"a": 6.491, "b": 8.512, "c": 6.478, "beta": 101.37}, "sites": [["Au", "4e", 0.245, 0.011, 0.2368], ["Sb", "4e", 0.3719, 0.1144, 0.6316], ["Te", "4e", 0.1647, 0.6108, 0.336]], "relaxed_in": "r²SCAN+rVV10", "starting_structure": "a calculated one from the Alexandria database"}, "ground_state": {"method": "r²SCAN+rVV10", "program": "dft", "energy_above_hull_meV_per_atom": 39, "magnetic_order": "none"}, "notes_on_the_results": {"notes": ["By Löwdin's projections in the DFT code, Au's d orbitals hold 9.62 electrons, and dxy + dx²−y² − (dxz + dyz)/2 − dz² is −0.20, with z along the axis of Vzz. These counts move charge from anions to cations, so they compare only between sites with like neighbours, and to about 0.03 electron. A positive imbalance makes Vzz more positive, but uneven p orbitals, which aren't counted, often outweigh it.", "The gradient at Au is less sure than the known error says. Those of linear gold(I) were 11 to 38% too small, and those of square-planar gold(III) up to 1.9 mm/s off, most of all where the measured one is near zero.", "At Sb and Te, a coarser mesh of k-points may change the gradient by up to a quarter, or by 0.04 × 10²¹ V/m² where it is small.", "The remaining notes are on the crystal's structure and ground state.", "The crystal lies 39 meV per atom above another structure of this formula, one from OQMD in space group C2/c.", "The ground state's bands, in r²SCAN+rVV10, touch or overlap only slightly, and that functional can close a real gap."]}, "run_times": {"this_property": ["r²SCAN+rVV10 single point with electric field gradients (12 atoms, 512 k-points): 50 s on 16 vCPUs (Intel Xeon).", "r²SCAN+rVV10 single point with electric field gradients on a coarser k-mesh as a check (12 atoms, 240 k-points): 48 s on 4 vCPUs (Intel Xeon).", "r²SCAN+rVV10 single point (12 atoms, 120 k-points): 23 s on 16 vCPUs (Intel Xeon).", "Together these used 23 vCPU-minutes."]}}